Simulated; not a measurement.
{"formula": "Rb2Li5B7O14", "space_group": "Ama2", "property": "orbital make-up of the electronic states", "method": {"name": "r²SCAN, with Löwdin's projections of the states", "program": "our DFT code", "known_error": "In our tests on 61 crystals, our DFT code and VASP agreed within 0.05 eV on a centre and 1 point on a share nine times in ten, but another choice of orbitals often changes a share by 10 to 60% of itself, and typically moves a centre by 0.1 eV, or by 0.3 for an early metal's d and 0.7 for a metal's p."}, "notes": ["Our DFT code projects the states on free atoms' orbitals, made orthogonal by Löwdin's method, and our own script averages over energy, so counts and shares are approximate.", "A shell's centre is the mean energy of the middle 80% of its filled states, over all its element's atoms, and its marks are the means around their 10% and 90% points. Its count includes its share of the bonds, so a formally empty shell has one too.", "What a shell has below the lowest energy that is counted, as in the 2s bands of N, O and F, is left out, so its count can be short.", "Energies are from the valence-band top, and states are counted down to −12 eV, or −17 for Rb 4p. A shell may have gaps between its marks, so its centre is a mean and needn't be a level. Weight in a distant band can pull a mark far out, and the centre too.", "The shares of the highest filled and the lowest empty state are means over any states that are degenerate with them. Those within 0.3 eV can differ, since a flatter band nearby can outweigh that state.", "These states are calculated without spin–orbit coupling, which would split Rb 4p.", "The remaining notes are on the crystal's structure and ground state.", "The gap in r²SCAN is typically 20 to 30% too narrow, by our tests."], "caution": "Some of these results are doubtful; see the notes after them.", "structure": {"cell": {"a": 20.637, "b": 13.455, "c": 4.399}, "sites": [["Rb", "8c", 0.1551, 0.1939, 0], ["Li", "4b", 0.25, 0.3364, 0.5039], ["Li", "8c", 0.0113, 0.084, 0.9859], ["Li", "8c", 0.0629, 0.4842, 0.9825], ["B", "4b", 0.25, 0.098, 0.4981], ["B", "8c", 0.0066, 0.1996, 0.5084], ["B", "8c", 0.1262, 0.4308, 0.5104], ["B", "8c", 0.1895, 0.4363, 0.0066], ["O", "4b", 0.25, 0.1974, 0.4957], ["O", "4b", 0.25, 0.3914, 0.9079], ["O", "8c", 0.0078, 0.2181, 0.8258], ["O", "8c", 0.0186, 0.1091, 0.4115], ["O", "8c", 0.072, 0.4784, 0.4198], ["O", "8c", 0.1334, 0.4049, 0.8172], ["O", "8c", 0.1758, 0.4013, 0.321], ["O", "8c", 0.1919, 0.0457, 0.4987]], "relaxed_in": "r²SCAN", "starting_structure": "a measured one from the Crystallography Open Database"}, "values": {"filled_shells": {"Rb 4p": {"electrons_per_atom": 6.0, "centre_eV": -9.22, "lower_mark_eV": -9.4, "upper_mark_eV": -9.0}, "B 2p": {"electrons_per_atom": 1.1, "centre_eV": -5.08, "lower_mark_eV": -8.1, "upper_mark_eV": -2.4}, "O 2p": {"electrons_per_atom": 5.0, "centre_eV": -2.99, "lower_mark_eV": -7.1, "upper_mark_eV": -0.6}}, "shares_within_0.3_eV_of_the_valence_band_top_percent": {"O 2p": 95, "B 2p": 1, "the rest": 4}, "shares_within_0.3_eV_of_the_conduction_band_bottom_percent": {"B 2p": 5, "O 2p": 3, "the rest": 92}, "shares_of_the_highest_filled_state_percent": {"O 2p": 95, "B 2p": 1, "the rest": 3}, "shares_of_the_lowest_empty_state_percent": {"B 2p": 3, "O 2p": 1, "the rest": 96}}, "ground_state": {"method": "r²SCAN", "program": "our DFT code", "energy_above_hull_meV_per_atom": 0, "magnetic_order": "none"}, "notes_on_the_results": {"notes": ["The highest energy at which Rb 4p holds most of the states is −9.03 eV, with no empty range between that and the next filled states.", "The rest of the states lies in shells that aren't named, such as most elements' outer s, or in no orbital, as between the atoms. At the conduction-band bottom it is so large that the named shells are a poor description. Most metals' empty p shells aren't projected on, so their neighbours' counts and shares take in part of that weight."]}, "run_times": {"this_property": ["Our DFT code, r²SCAN single point with density of states (56 atoms, 108 k-points, 507-point k-mesh for the density of states): 4.0 min on 16 vCPUs (AMD EPYC)."]}}